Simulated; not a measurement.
{"formula": "Hf3ZrO8", "space_group": "P1", "property": "pair of antisites", "of": {"defect": "Hf and Zr on each other's sites", "charge": 0}, "method": {"name": "r²SCAN supercell, relaxed in a fixed cell", "program": "dft", "known_error": "It wasn't checked against measurement; in seven tests a larger cell changed it by up to 0.34 eV, and may change it by more where the two atoms aren't neighbours or leave their sites."}, "notes": ["Two nearby atoms of unlike elements, from among Hf and Zr, were exchanged in a supercell of 96 atoms that repeats every 10.5 Å, and all atoms were relaxed in the fixed cell.", "Only the neutral defect was calculated, though in a crystal with a gap a charged one may cost less.", "An element's sites are numbered in the order in which the structure lists them.", "The values leave out spin–orbit coupling.", "The remaining notes are on the crystal's structure and ground state.", "The gap in r²SCAN is typically 20 to 30% too narrow, by our tests."], "values": {"energy_to_exchange_two_nearby_atoms_eV": 0.0}, "structure": {"cell": {"a": 5.041, "b": 5.069, "c": 5.256, "alpha": 90.09, "beta": 90.01, "gamma": 90.15}, "sites": [["Hf", "1a", 0, 0, 0], ["Hf", "1a", 0, 0.5007, 0.4353], ["Hf", "1a", 0.5346, 0.5004, 0.9356], ["Zr", "1a", 0.5329, 0.0008, 0.4989], ["O", "1a", 0.1954, 0.1417, 0.3358], ["O", "1a", 0.2008, 0.6429, 0.1035], ["O", "1a", 0.3369, 0.1406, 0.8374], ["O", "1a", 0.3373, 0.6371, 0.6027], ["O", "1a", 0.7301, 0.2514, 0.1981], ["O", "1a", 0.7312, 0.7498, 0.2353], ["O", "1a", 0.8069, 0.2504, 0.7001], ["O", "1a", 0.8076, 0.7491, 0.7367]], "relaxed_in": "r²SCAN", "starting_structure": "an ordered model of a disordered alloy, made by putting other elements into a structure from the Materials Project or the Crystallography Open Database and relaxing it with the learned potential PET-OMat"}, "ground_state": {"method": "r²SCAN", "program": "dft", "energy_above_hull_meV_per_atom": 20, "magnetic_order": "none"}, "notes_on_the_results": {"notes": ["The cheapest pair is Hf1–Zr (3.52 Å), whose exchange takes 0.00 eV.", "The mean distance to the atoms that were nearest to each site goes from 2.15 to 2.16 Å with Zr on Hf1's site (7 O, which end at 2.03 to 2.26 Å) and from 2.16 to 2.15 Å with Hf on Zr's site (7 O, which end at 2.03 to 2.25 Å).", "The crystal's gap in r²SCAN is 4.65 eV, and the swap leaves no level deep in it, and no free electrons or holes.", "A learned potential (PET-OMat) gave DFT its first guesses, and found no other low minimum by pushing the atoms around this pair, leaving aside any in which it goes back. Also relaxed: Hf1–Zr (3.75 Å), at the same energy; Hf2–Zr (3.70 Å), at the same energy; Hf3–Zr (3.42 Å), at the same energy; Hf3–Zr (3.90 Å), at the same energy; Hf2–Zr (3.47 Å), at the same energy."]}, "run_times": {"this_property": ["The learned potential PET-OMat, relaxations of a supercell with an antisite pair (96 atoms, 6 defect positions): 38 s on 16 vCPUs (Intel Xeon).", "r²SCAN relaxation in a fixed cell, 7 runs (96 atoms, 8 k-points, 4 steps): 42 to 72 s each on 16 vCPUs (AMD EPYC), summing to 6.7 min.", "r²SCAN single point, 19 runs: from 9 s (12 atoms, 216 k-points) to 2.8 min (96 atoms, 3×3×3 k-mesh) on 16 vCPUs (AMD EPYC), summing to 32 min.", "r²SCAN single point (12 atoms, 64 k-points): 12 s on 4 vCPUs (AMD EPYC).", "Together these used 11 vCPU-hours.", "Its runs, timed or not, include those on the perfect crystal."]}}